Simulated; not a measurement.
{"formula": "Hf3Rh2Au3", "space_group": "P-62m", "property": "electric field gradients and quadrupole couplings", "method": {"name": "r²SCAN", "program": "dft", "known_error": "These runs use's own PAW data, which differ from the ground state's."}, "notes": ["The gradients are for atoms at rest. Vzz is the tensor's principal value of largest size. A coupling is the size of eQVzz/h, for the isotope's tabulated quadrupole moment Q (Stone, IAEA, INDC(NDS)-0833, 2021).", "Spin–orbit coupling is left out, which can move the gradients at and beside Hf and Au. In our tests it moved some heavy elements' by next to nothing, and Bi's in Bi₂Se₃ by over half."], "caution": "Some of these results are doubtful; see the notes after them.", "structure": {"cell": {"a": 7.194, "c": 3.222}, "sites": [["Hf", "3f", 0.4121, 0, 0], ["Rh", "2d", "1/3", "2/3", 0.5], ["Au", "3g", 0.7707, 0, 0.5]], "relaxed_in": "r²SCAN", "starting_structure": "a calculated one from the Alexandria database"}, "values": {"sites": {"Hf": {"Vzz_1e21_V_per_m2": 17.8, "asymmetry": 0.08, "isotope": "177Hf", "quadrupole_coupling_size_MHz": 1452, "highest_NQR_line_MHz": 311}, "Rh": {"Vzz_1e21_V_per_m2": 11.4, "asymmetry": 0.0}, "Au": {"Vzz_1e21_V_per_m2": 31.2, "asymmetry": 0.21, "Vzz_axis": "along c", "isotope": "197Au", "quadrupole_coupling_size_MHz": 412, "highest_NQR_line_MHz": 208}}}, "ground_state": {"method": "r²SCAN", "program": "dft", "energy_above_hull_meV_per_atom": 34, "magnetic_order": "none"}, "notes_on_the_results": {"notes": ["By Löwdin's projections in the DFT code, Au's d orbitals hold 9.58 electrons, and dxy + dx²−y² − (dxz + dyz)/2 − dz² is −0.05, with z along the axis of Vzz. These counts move charge from anions to cations, so they compare only between sites with like neighbours, and to about 0.03 electron. A positive imbalance makes Vzz more positive, but uneven p orbitals, which aren't counted, often outweigh it.", "The gradient at Au is less sure than the known error says. Those of linear gold(I) were 11 to 38% too small, and those of square-planar gold(III) up to 1.9 mm/s off, most of all where the measured one is near zero.", "At Hf and Rh, a coarser mesh of k-points may change the gradient by up to a quarter, or by 0.04 × 10²¹ V/m² where it is small."]}, "run_times": {"this_property": ["r²SCAN single point with electric field gradients (8 atoms, 3,600 k-points): 4.9 min on 4 vCPUs (Intel Xeon).", "r²SCAN single point with electric field gradients on a coarser k-mesh as a check (8 atoms, 1,620 k-points): 2.7 min on 4 vCPUs (Intel Xeon).", "r²SCAN single point (8 atoms, 735 k-points): 36 s on 4 vCPUs (AMD EPYC).", "Together these used 33 vCPU-minutes."]}}